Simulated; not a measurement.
{"formula": "CdZnS2", "space_group": "Pmn2_1", "property": "effective masses", "method": {"name": "r²SCAN without spin–orbit coupling or phonons, as the bare bands' conductivity masses, averaged over each edge's carriers at 300 K", "program": "The DFT code and BoltzTraP2 26.3.1", "known_error": "In our tests against HSE06 with spin–orbit coupling, r²SCAN's mean masses were 8% off for the electrons of 12 semiconductors and 13% off for the holes of nine, which were mostly too light."}, "notes": ["A carrier's mass is the harmonic mean over directions.", "The distance to the next band is the least at one k-point, among the states within 0.1 eV of the edge.", "The remaining notes are on the crystal's structure and ground state.", "The gap in r²SCAN is typically 20 to 30% too narrow, by our tests."], "values": {"electron_mass_mₑ": 0.19, "electron_masses_by_direction_mₑ": {"along c": 0.18, "along b": 0.19, "along a": 0.19}, "electron_density_of_states_mass_mₑ": 0.18, "effective_density_of_conduction_states_at_300_K_per_cm3": 2e+18, "conduction_bottom_at": "Γ", "distance_to_the_next_conduction_band_eV": 1.05, "hole_mass_mₑ": 0.83, "hole_masses_by_direction_mₑ": {"along a": 0.39, "along b": 1.9, "along c": 2.0}, "hole_density_of_states_mass_mₑ": 1.1, "effective_density_of_valence_states_at_300_K_per_cm3": 2.9e+19, "valence_top_at": "Γ", "distance_to_the_next_valence_band_eV": 0.06}, "structure": {"cell": {"a": 3.956, "b": 6.984, "c": 6.455}, "sites": [["Cd", "2a", 0, 0.0945, 0], ["Zn", "2a", 0, 0.4223, 0.4976], ["S", "2a", 0, 0.1053, 0.608], ["S", "2a", 0, 0.4367, 0.1322]], "relaxed_in": "r²SCAN", "starting_structure": "a calculated one from the Alexandria database"}, "ground_state": {"method": "r²SCAN", "program": "dft", "energy_above_hull_meV_per_atom": 21, "magnetic_order": "none"}, "notes_on_the_results": {"notes": ["The remaining notes are on the crystal's structure and ground state.", "Another structure of this formula, one built by analogy in space group I-42d, lies 13 meV per atom below the crystal."]}, "run_times": {"this_property": ["r²SCAN single point with band energies, 3 runs (8 atoms, 54 k-points): from 18 s (bands at 102 k-points) to 30 s (bands at 127 k-points) on 4 vCPUs (AMD EPYC), summing to 67 s.", "r²SCAN single point with band energies, 3 runs (8 atoms, 54 k-points): from 9 s (bands at 202 k-points) to 23 s (bands at 320 k-points) on 16 vCPUs, summing to 42 s.", "BoltzTraP2, band interpolation and Boltzmann transport (8 atoms, 4 bands, 470 irreducible k-points): 16 s on 4 vCPUs (AMD EPYC).", "Together these used 17 vCPU-minutes."]}}